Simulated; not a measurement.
{"formula": "NaClO3", "space_group": "P2_13", "property": "the electronic and static permittivities, Born charges and optical vibrations at Γ", "method": {"name": "the dielectric response, starting from the crystal as relaxed in r²SCAN+rVV10", "program": "our DFT code", "run_in": "r²SCAN+rVV10", "as_run": ["Our DFT code calculated the response to a field by perturbation theory in r²SCAN, and the vibrations at Γ from displacements in r²SCAN+rVV10, for the relaxed crystal."], "by_quantity": ["birefringence: r²SCAN, of the electrons alone, at long wavelengths; in size", "electronic permittivity: r²SCAN", "refractive index: r²SCAN, of the electrons alone, at long wavelengths"], "in_general": "Perturbation theory gives the electronic permittivity and, except in most magnets, the Born charges. Where it can't take the ground state's functional, another stands in. Harmonic vibrations give the ions' part. Against measurements, r²SCAN's electronic permittivity was typically 5% off (HSE06's 2%), at worst 31% high or 66% low, and the top frequency 3%. Across 120 crystals, r²SCAN's static permittivity was typically 4% off below 20, and 21% above. Our DFT code gives the electrons' response and force constants. A repeat uses VASP. Our own scripts take slopes where runs give only forces or Berry phases, impose symmetry and sum rules, find the modes, and apply Gonze and Lee's formulas."}, "notes": ["Our DFT code calculated the response to a field by perturbation theory in r²SCAN, and the vibrations at Γ from displacements in r²SCAN+rVV10, for the relaxed crystal."], "values": {"electronic_permittivity": "2.36 (in r²SCAN)", "static_permittivity": 5.0, "refractive_index": "1.537 (in r²SCAN)", "birefringence": "0 (in r²SCAN)", "lowest_optical_vibration_at_Γ_in_cm⁻¹": 71, "highest_vibration_at_Γ_without_the_longitudinal_shift_in_cm⁻¹": 992, "highest_vibration_at_Γ_with_the_longitudinal_shift_in_cm⁻¹": 1038}, "structure": {"cell": {"a": 6.477}, "sites": [["Na", "4a", 0.0699, 0.0699, 0.0699], ["Cl", "4a", 0.414, 0.414, 0.414], ["O", "12b", 0.0008, 0.2014, 0.4059]], "relaxed_in": "r²SCAN+rVV10", "starting_structure": "a measured one from the Crystallography Open Database"}, "notes_on_the_results": {"notes": ["Electronic permittivity ε∞, with the ions held: 2.36. Well below the gap and above the vibrations, the mean gives a refractive index of 1.537.", "Born charges in e, as means over directions: Na +1.14, Cl +2.29 (principal values +1.36, +2.75 and +2.75), O −1.14 (principal values −2.02, −0.75 and −0.66).", "Static permittivity, with the ions free and the cell held: 4.98. Of the 2.62 that the ions add to the mean, 0.92 comes from the vibration at 161 cm⁻¹ (kinetic energy 46% O, 44% Na and 10% Cl), 0.60 from that at 80 cm⁻¹ (55% O, 27% Na and 17% Cl) and 0.33 from that at 232 cm⁻¹ (51% Na and 39% O). The polar vibrations' mean frequency, weighted by what each adds and taken over inverse squares, is 134 cm⁻¹.", "Optical vibrations at Γ, without the longitudinal shift, run from 71 to 992 cm⁻¹, and number 57. The lowest one's kinetic energy is 49% O, 28% Cl and 23% Na, and the highest one's 63% O and 37% Cl. With the field that a long polar wave brings, the highest frequency in any direction is 1038 cm⁻¹."]}, "run_times": {"this_calculation": ["Our DFT code, r²SCAN+rVV10 finite-difference Γ-point phonons with their ground state (20 atoms, 32 k-points): 9.3 min on 16 vCPUs (AMD EPYC).", "Our DFT code, r²SCAN DFPT permittivity and Born charges with their ground state (20 atoms, 32 k-points): 20 s on 16 vCPUs (AMD EPYC).", "Together these used 2.6 vCPU-hours."]}}